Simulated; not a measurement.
{"conductor": "IrAl (CsCl type)", "space_group": "Pm-3m (221)", "shape": "a free-standing (110) film", "atoms_in_the_bare_cut's_repeat": "Al5Ir5", "cover_on_the_upper_face": "H", "nominal_thickness_nm_at_r²SCAN's_lattice": 1.06, "series": ["The (110) films of IrAl (CsCl type), with H on the upper face", "Covers on the 1.06 nm (110) film of IrAl (CsCl type)"], "about": "The ballistic conductance counts the channels that are open along the current, with the atoms at rest. It's the most that this perfect periodic structure could pass, with ideal contacts, and isn't a resistivity: a real line conducts far less once it's longer than a mean free path, and roughness can scatter its surface's states most.", "method": "Plane-wave PAW DFT in VASP, in r²SCAN, PBEsol, RPBE and PBEsol+SOC, at 450 eV, with the datasets H, Al and Ir, about 13 Å of vacuum and no dipole correction. The structure is r²SCAN's, and in PBEsol and RPBE it's scaled evenly to that method's own bulk volume, without being relaxed again. PBEsol+SOC adds spin–orbit coupling to PBEsol's converged potential, without further self-consistency. The self-consistent run, which gives the work function, has a Gaussian smearing of 0.06 eV, and k-points that span 60 Å or more. In its fixed potential we took the bands and their slopes at 501 k-points in r²SCAN, on a mesh that is 2 times as fine near the Fermi level. Our own script then continued each level linearly across its cell of that mesh, found the chemical potential at 300 K, and averaged the number of open channels over the electrons' energies. The bulk's values are calculated likewise, along the same direction. The nominal thickness is that of a layer that holds the conductor's atoms at the bulk's mean volume for an atom. The adsorption energy is over the bare film and half of a molecule of H2, at 0 K and with no zero-point energy, so a negative one binds. 1 fΩ m² is 10⁻¹⁵ Ω m², and one quantum is 77.5 µS.", "structure_found_by": "It's a flat cut through the crystal. It keeps r²SCAN's bulk lattice along its plane, in the shortest repeat. PBEsol relaxed all its atoms, both as cut and from a shaken start with no symmetry. The shaken one ended no lower, to within 5 meV, so r²SCAN then relaxed the other. Longer repeats and other packings weren't searched, so it needn't be the lowest form, and a real film might reconstruct or break up. One H atom in each repeat was then set on the upper face at 6 places in turn, and the whole film was shaken and relaxed in PBEsol. Those ended up to 1.38 eV apart, and r²SCAN relaxed the lowest, in any symmetry that it nearly had and that cost it no energy. Other coverages, other orders and starts beneath the face weren't tried. The cover has one atom in each repeat of the bare film, or 7.9 per nm². It's perfectly ordered, so it changes the bands but scatters nothing. Its atoms lie 3.0 Å apart, in rows that are 4.2 Å apart and run at 0° to [001] and 90° to [1-10]. r²SCAN's relaxation has 0.1 eV of smearing, and k-points that span 40 Å or more. With those it also tried a start with parallel moments and one with mixed signs. No moment of 0.1 μB stayed that lowers the cell by 3 meV, so the final runs start with no spin.", "tests": "Our sums gave free electrons' exact conductance within 1% in one, two and three dimensions, but they can miscount at a node or a small gap, usually upwards, unless the mesh there is very fine. Several metals' bulk conductances are within about 1% of those that a second code, our DFT code, gave by another method, and CoSi's and CuAl2's within 3%. A finer mesh moved most tested bulks' by at most about 1%. In seven films, of Cu, Ru, Mo, NiAl, MoP, CoSi and NbAs, a cutoff of 600 eV, 5 Å more vacuum, denser k-points or a finer mesh for the bands moved r²SCAN's conductance by at most 1.1%, its excess energy by 0.4% and its work function by 0.03 eV (0.7%). ", "lab_check": "The conductance hasn't been checked against measurements. The work functions missed our check, on 24 clean faces of ten elements, in films of 1.5 nm or more, against Derry, Kern and Worth's recommended values (as arXiv:1902.07811 quotes them). On average r²SCAN's were 0.28 eV (5.9%) off, PBEsol's 0.20 eV (4.2%) and RPBE's 0.41 eV (8.7%), mostly too low, where our mark was 5%. Their changes between faces were 38 to 43% off, against a mark of 35%, though about 89% had the right sign.", "results": {"r²SCAN": {"ballistic_conductance_along": {"[001]": {"in_quanta_of_2e2_over_h_per_nm_of_width": 8.51, "per_area_of_the_cross_section_per_fOhm_m2": 0.623, "the_bulk's_per_fOhm_m2": 0.322, "over_the_bulk's": 1.93, "over_the_bare_film's": 0.788, "quanta_with_the_chemical_potential_shifted_by_eV": {"-0.2": 9.62, "-0.1": 9.06, "+0.1": 8.16, "+0.2": 7.93}, "conductivity_over_the_bulk's_if_all_states_had_one_lifetime": 1.92}, "[1-10]": {"in_quanta_of_2e2_over_h_per_nm_of_width": 5.71, "per_area_of_the_cross_section_per_fOhm_m2": 0.418, "the_bulk's_per_fOhm_m2": 0.306, "over_the_bulk's": 1.37, "over_the_bare_film's": 0.79, "quanta_with_the_chemical_potential_shifted_by_eV": {"-0.2": 6.99, "-0.1": 6.31, "+0.1": 5.37, "+0.2": 5.12}, "conductivity_over_the_bulk's_if_all_states_had_one_lifetime": 1.43}}, "density_of_states_at_the_chemical_potential_per_eV_and_atom_of_the_conductor": 0.227, "the_bulk's_density_of_states": 0.181, "mean_of_the_two_faces'_work_functions_eV": 5.12, "adsorption_energy_eV_per_atom": -0.71}, "PBEsol": {"lengths_scaled_by": 0.9989, "ballistic_conductance_along": {"[001]": {"in_quanta_of_2e2_over_h_per_nm_of_width": 8.61, "per_area_of_the_cross_section_per_fOhm_m2": 0.631, "the_bulk's_per_fOhm_m2": 0.343, "over_the_bulk's": 1.84, "over_the_bare_film's": 0.786, "quanta_with_the_chemical_potential_shifted_by_eV": {"-0.2": 9.86, "-0.1": 9.07, "+0.1": 8.26, "+0.2": 7.79}, "conductivity_over_the_bulk's_if_all_states_had_one_lifetime": 1.8}, "[1-10]": {"in_quanta_of_2e2_over_h_per_nm_of_width": 5.8, "per_area_of_the_cross_section_per_fOhm_m2": 0.425, "the_bulk's_per_fOhm_m2": 0.321, "over_the_bulk's": 1.32, "over_the_bare_film's": 0.776, "quanta_with_the_chemical_potential_shifted_by_eV": {"-0.2": 7.06, "-0.1": 6.36, "+0.1": 5.45, "+0.2": 5.26}, "conductivity_over_the_bulk's_if_all_states_had_one_lifetime": 1.34}}, "density_of_states_at_the_chemical_potential_per_eV_and_atom_of_the_conductor": 0.244, "the_bulk's_density_of_states": 0.194, "mean_of_the_two_faces'_work_functions_eV": 5.09, "adsorption_energy_eV_per_atom": -0.81}, "RPBE": {"lengths_scaled_by": 1.0122, "ballistic_conductance_along": {"[001]": {"in_quanta_of_2e2_over_h_per_nm_of_width": 8.48, "per_area_of_the_cross_section_per_fOhm_m2": 0.613, "the_bulk's_per_fOhm_m2": 0.345, "over_the_bulk's": 1.78, "over_the_bare_film's": 0.79, "quanta_with_the_chemical_potential_shifted_by_eV": {"-0.2": 9.73, "-0.1": 9.02, "+0.1": 8.18, "+0.2": 7.51}, "conductivity_over_the_bulk's_if_all_states_had_one_lifetime": 1.72}, "[1-10]": {"in_quanta_of_2e2_over_h_per_nm_of_width": 5.65, "per_area_of_the_cross_section_per_fOhm_m2": 0.408, "the_bulk's_per_fOhm_m2": 0.321, "over_the_bulk's": 1.27, "over_the_bare_film's": 0.773, "quanta_with_the_chemical_potential_shifted_by_eV": {"-0.2": 6.95, "-0.1": 6.23, "+0.1": 5.31, "+0.2": 5.13}, "conductivity_over_the_bulk's_if_all_states_had_one_lifetime": 1.29}}, "density_of_states_at_the_chemical_potential_per_eV_and_atom_of_the_conductor": 0.255, "the_bulk's_density_of_states": 0.21, "mean_of_the_two_faces'_work_functions_eV": 4.93, "adsorption_energy_eV_per_atom": -0.52}, "PBEsol+SOC": {"lengths_scaled_by": 0.9989, "ballistic_conductance_along": {"[001]": {"in_quanta_of_2e2_over_h_per_nm_of_width": 8.37, "per_area_of_the_cross_section_per_fOhm_m2": 0.613, "the_bulk's_per_fOhm_m2": 0.326, "over_the_bulk's": 1.88, "over_the_bare_film's": 0.823, "quanta_with_the_chemical_potential_shifted_by_eV": {"-0.2": 9.5, "-0.1": 8.82, "+0.1": 8.12, "+0.2": 7.19}, "conductivity_over_the_bulk's_if_all_states_had_one_lifetime": 1.74}, "[1-10]": {"in_quanta_of_2e2_over_h_per_nm_of_width": 5.73, "per_area_of_the_cross_section_per_fOhm_m2": 0.42, "the_bulk's_per_fOhm_m2": 0.307, "over_the_bulk's": 1.37, "over_the_bare_film's": 1.1, "quanta_with_the_chemical_potential_shifted_by_eV": {"-0.2": 6.76, "-0.1": 6.1, "+0.1": 5.4, "+0.2": 4.93}, "conductivity_over_the_bulk's_if_all_states_had_one_lifetime": 1.43}}, "density_of_states_at_the_chemical_potential_per_eV_and_atom_of_the_conductor": 0.252, "the_bulk's_density_of_states": 0.198}}, "agreement_on_the_conductance_per_area": {"[001]": {"range_across_methods_as_percent_of_their_mean": 3, "it_is": "above the bulk's in every method"}, "[1-10]": {"range_across_methods_as_percent_of_their_mean": 4, "it_is": "above the bulk's in every method"}}, "inside_the_film": {"about": "In r²SCAN. The shares of the conductance along [001] weigh each state by its projections on the atoms' spheres, which favour d orbitals.", "layers": 5, "spacings_of_the_top_layers_in_the_bulk_and_here_A": [[2.117, 2.154], [2.117, 2.113], [2.117, 2.107]], "the_cover": {"atoms_per_nm2": 7.9, "height_over_the_conductor's_highest_atom_A": 1.4, "bonds_within_1.25_times_its_shortest_A": {"Ir": [1.61]}, "percent_of_the_conductance": 0.4}, "percent_of_the_conductance_by_layer_from_the_top": [["AlIr", 17.3], ["AlIr", 15.5], ["AlIr", 14.8], ["AlIr", 20.0], ["AlIr", 32.1]]}, "structure_in_r²SCAN": {"repeat_A": [[2.994, 0.0, 0.0], [0.0, 4.2342, 0.0]], "currents'_directions": {"[001]": [1.0, 0.0, 0.0], "[1-10]": [0.0, 1.0, 0.0]}, "atoms_A": [["Al", 1.574, 2.123, 7.355], ["Ir", 0.077, 0.001, 7.559], ["Al", 1.574, 0.025, 9.555], ["Ir", 0.077, 2.141, 9.629], ["Al", 1.574, 2.153, 11.7], ["Ir", 0.077, 0.04, 11.698], ["Al", 1.574, 0.057, 13.845], ["Ir", 0.077, 2.183, 13.78], ["Al", 1.574, 2.128, 16.04], ["Ir", 0.077, 0.001, 15.893], ["H", 0.077, 0.465, 17.439]]}, "run_times": ["r²SCAN relaxation of a bulk crystal, in VASP, 2 runs (2 atoms): 14 to 30 s each on 16 vCPUs (AMD EPYC, Intel Xeon).", "r²SCAN bands of a bulk crystal, in VASP (2 atoms): 259 s on 16 vCPUs (AMD EPYC).", "PBEsol relaxation of a bulk crystal, in VASP, 2 runs (2 atoms): 6 to 9 s each on 16 vCPUs (AMD EPYC, Intel Xeon).", "PBEsol bands of a bulk crystal, in VASP (2 atoms): 107 s on 16 vCPUs (AMD EPYC).", "RPBE relaxation of a bulk crystal, in VASP, 2 runs (2 atoms): 5 to 11 s each on 16 vCPUs (Intel Xeon).", "RPBE bands of a bulk crystal, in VASP (2 atoms): 81 s on 16 vCPUs (AMD EPYC).", "PBEsol bands with spin–orbit coupling of a bulk crystal, in VASP (2 atoms): 202 s on 16 vCPUs (Intel Xeon).", "PBEsol relaxation of a film, in VASP, 9 runs (10 to 11 atoms): 53 to 644 s each on 16 vCPUs (AMD EPYC, Intel Xeon).", "r²SCAN relaxation of a film, in VASP, 2 runs (10 to 11 atoms): 339 to 397 s each on 16 vCPUs (AMD EPYC, Intel Xeon).", "r²SCAN single point of a film, in VASP, 5 runs (10 to 11 atoms): 181 to 554 s each on 16 vCPUs (AMD EPYC, Intel Xeon).", "r²SCAN bands of a film, in VASP, 2 runs (10 to 11 atoms): 1,462 to 2,200 s each on 16 vCPUs (AMD EPYC, Intel Xeon).", "r²SCAN single point of a bulk crystal, in VASP (2 atoms): 103 s on 16 vCPUs (AMD EPYC).", "PBEsol bands of a film, in VASP, 2 runs (10 to 11 atoms): 863 to 1,521 s each on 16 vCPUs (AMD EPYC, Intel Xeon).", "PBEsol single point of a bulk crystal, in VASP (2 atoms): 40 s on 16 vCPUs (AMD EPYC).", "RPBE bands of a film, in VASP, 2 runs (10 to 11 atoms): 768 to 847 s each on 16 vCPUs (AMD EPYC, Intel Xeon).", "RPBE single point of a bulk crystal, in VASP (2 atoms): 69 s on 16 vCPUs (AMD EPYC).", "PBEsol bands with spin–orbit coupling of a film, in VASP, 2 runs (10 to 11 atoms): 1,018 to 3,490 s each on 16 vCPUs (AMD EPYC, Intel Xeon).", "PBEsol relaxation of a film, in VASP, which ended unfinished, 2 runs (11 atoms): 1,214 to 1,262 s each on 16 vCPUs (AMD EPYC).", "r²SCAN relaxation of a molecule, in VASP, 2 runs (2 atoms): 26 to 31 s each on 16 vCPUs (AMD EPYC).", "r²SCAN single point of a molecule, in VASP (2 atoms): 12 s on 16 vCPUs (AMD EPYC).", "PBEsol single point of a film, in VASP (10 atoms): 114 s on 16 vCPUs (AMD EPYC).", "PBEsol relaxation of a molecule, in VASP, 2 runs (2 atoms): 6 to 11 s each on 16 vCPUs (AMD EPYC, Intel Xeon).", "PBEsol single point of a molecule, in VASP (2 atoms): 7 s on 16 vCPUs (AMD EPYC).", "RPBE single point of a film, in VASP (10 atoms): 101 s on 16 vCPUs (Intel Xeon).", "RPBE relaxation of a molecule, in VASP, 2 runs (2 atoms): 6 to 25 s each on 16 vCPUs (AMD EPYC).", "RPBE single point of a molecule, in VASP (2 atoms): 8 s on 16 vCPUs (AMD EPYC)."]}